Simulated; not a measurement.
{"formula": "Mg2SeS", "space_group": "P3m1", "property": "point defect", "of": {"defect": "Se on S's site"}, "method": {"name": "HSE06 supercell at one k-point, with the atoms held where r²SCAN left them after a search in PBEsol, and corrected for its size", "program": "VASP 6.6.1, with our DFT code for the band gap and the permittivities, and pydefect 0.10.1 for the correction", "known_error": "This sort of defect wasn't checked systematically, but donors' levels deeper than 0.1 eV were 0.3 eV from measured ones on average, and anion vacancies' 0.5 eV; it binds localised holes less deeply than our study in r²SCAN, by up to 2 eV in the widest gaps."}, "notes": ["Charges from +2 to −2 were calculated, in a supercell of 48 atoms whose images lie 10.6 Å apart. There, at one mean-value k-point, away from Γ, VASP relaxed 17 defect structures with PBEsol, and then, with r²SCAN, the best at each charge that the defect held. A relaxation stops, often at its first step in the second functional, once it is predicted to gain under 4 meV more in the first or 8 meV in the second, and that gain is counted. One that runs out of steps may have up to 50 meV left. The size correction (after Kumagai and Oba) uses a static permittivity of 6.4 to 7.0 by axis.", "An electron that might trap itself beside it wasn't sought.", "The remaining notes are on the crystal's structure and ground state.", "The gap in r²SCAN is typically 20 to 30% too narrow, by our tests."], "caution": "Some of these results are doubtful; see the notes after them.", "structure": {"cell": {"a": 4.123, "c": 6.64}, "sites": [["Mg", "1a", 0, 0, 0], ["Mg", "1b", "1/3", "2/3", 0.4769], ["Se", "1a", 0, 0, 0.6111], ["S", "1b", "1/3", "2/3", 0.1073]], "relaxed_in": "r²SCAN", "starting_structure": "a calculated one from the Open Quantum Materials Database"}, "values": {"stable_charges": null, "transition_levels": null}, "ground_state": {"method": "r²SCAN", "program": "our DFT code", "energy_above_hull_meV_per_atom": 21, "magnetic_order": "none"}, "notes_on_the_results": {"notes": ["VASP then ran HSE06 on two of the defect's structures and on the perfect cell, with the atoms held. Those are the states that were stable in r²SCAN or might become so, and the hybrid hasn't tested any other charge. The valence-band top is the perfect cell's highest level, moved by r²SCAN's step from its k-point to the true top, and the gap of 3.9 eV is HSE06's by our DFT code.", "Its levels in HSE06 aren't settled, since the study in r²SCAN, with self-interaction taken out, traps a hole on it, and the hybrid binds it less than that study does, and by under 0.6 eV if at all, on a structure from that study.", "Counting from the valence-band top, the study from r²SCAN's energies, in the same gap, has (+1/0) at 0.33 eV. That study's energy at a charge of +1 isn't plain r²SCAN's, whose self-interaction tends to spread a carrier. The trapped hole's energy is taken from its orbital, as calculated in the same structure without that carrier.", "These further numbers aren't settled. By HSE06's own states, at +1 and 0, (+1/0) lies 0.24 eV inside the valence band, and the charge is 0 throughout the gap."]}, "run_times": {"this_property": ["Our DFT code, r²SCAN single point (4 atoms, 144 k-points): 3 s on 4 vCPUs (AMD EPYC).", "Our DFT code, HSE06 single point with band energies (4 atoms, 75 k-points, bands at 1 k-point): 10 s on 16 vCPUs (AMD EPYC).", "Our DFT code, r²SCAN single point with band energies (4 atoms, 240 k-points, bands at 4 k-points): 6 s on 4 vCPUs (AMD EPYC).", "Our DFT code, r²SCAN DFPT Γ-point phonons, permittivity and Born charges with their ground state (4 atoms, 144 k-points, further k-points of its own for the field's response): 18 s on 4 vCPUs (AMD EPYC).", "pydefect, finite-size charge corrections, 22 runs: 2 to 6 s each on 4 vCPUs (AMD EPYC), summing to 67 s.", "Its runs, timed or not, include those on the perfect crystal, and the semilocal search for the defect's structures."]}}